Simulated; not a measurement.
{"subject": "GaAs with Si on 3.12% of the Ga sites (6.9×10²⁰ cm⁻³)", "series": ["Dopants on 3.12% of the Ga sites of GaAs (6.9×10²⁰ cm⁻³)", "Si on Ga in GaAs"], "host": {"name": "GaAs", "space_group": "F-43m", "conventional_vectors_ang": {"a": [5.668, 0.0, 0.0], "b": [0.0, 5.668, 0.0], "c": [0.0, 0.0, 5.668]}, "about": "Its lattice was relaxed beforehand in our DFT code, with r²SCAN.", "conduction_edge_at": "Γ", "valence_edge_at": "Γ"}, "cell": {"about": "One neutral dopant in a periodic cell with the undoped lattice, so the dopants form an ordered array, all of them substitutional, with no pairs, clusters or compensating defects. It doesn't show whether so much can be dissolved, or how much of it would be active in a real sample. In particular, one neutral dopant can't form a negative DX centre by taking another's electron.", "formula": "Ga31As32Si", "nearest_dopants_apart_ang": 11.3, "vectors_ang": [[11.336, 0.0, 0.0], [0.0, 11.336, 0.0], [0.0, 0.0, 11.336]]}, "structure": {"method": "r²SCAN in VASP 6.6.1 (our patched build), on a k-mesh of 3×3×3, through Γ, with our own optimiser. PBEsol first relaxed 6 starts with no symmetry in a cell of 64 atoms: the dopant on its site, with its neighbours moved out or in, with a bond broken in either of two ways, and shaken. r²SCAN then relaxed the lowest few there, each with the symmetry that it nearly had, and the best once more with no symmetry and a bond stretched. A form with less symmetry is taken only if it's lower by about 0.03 eV. In r²SCAN, a dopant whose valence differs from the replaced atom's began with a moment, and unless one is given lost it, or was lower without it. A hybrid's own relaxation, which wasn't run, might trap a carrier that this leaves free.", "site": "Ga site, beside 4 As", "point_group": "-43m", "keeps_the_site's_symmetry": true, "dopant's_move_ang": 0.0, "bonds_ang": ["As 2.401", "As 2.401", "As 2.401", "As 2.401"], "the_replaced_atom's_bonds_ang": ["As 2.454", "As 2.454", "As 2.454", "As 2.454"], "atoms_near_the_dopant_ang": ["Si 0.000 0.000 0.000", "As -1.386 1.386 -1.386", "As -1.386 -1.386 1.386", "As 1.386 1.386 1.386", "As 1.386 -1.386 -1.386", "Ga -0.023 2.834 2.834", "Ga 0.023 2.834 -2.834", "Ga 0.023 -2.834 2.834", "Ga -0.023 -2.834 -2.834", "Ga 2.834 -0.023 2.834", "Ga 2.834 0.023 -2.834", "Ga 2.834 2.834 -0.023", "Ga 2.834 -2.834 0.023", "Ga -2.834 0.023 2.834", "Ga -2.834 -0.023 -2.834", "Ga -2.834 2.834 0.023", "Ga -2.834 -2.834 -0.023"]}, "lattice_strain": {"method": "r²SCAN in VASP 6.6.1 (our patched build): the doped cell's stress, less the undoped cell's and corrected for the plane waves' cutoff and the forces left on its atoms, over the host's stiffness. This is the strain that would free the cell, to first order, averaged over the dopant's orientations. It includes the free carriers' own effect. The bands below are at the undoped lattice, and the gap's further change is the undoped host's under this strain, in r²SCAN.", "known_error": "Against measured lattices, for 17 dopants in Si, Ge, diamond, GaAs, GaSb and two oxides, the median error in the strain over the dopants' density was 0.25 Å³, or 9%, with every sign right, which passed our check. In those oxides, Nb's in SrTiO₃ was 1% too large, and Sn's in In₂O₃ 37% too small. It has no layered host. ", "mean_linear_strain_percent": 0.107, "linear_strain_over_the_dopants'_density_ang3": 1.55, "gap's_further_change_eV": -0.026}, "bands": {"method": "Each method is a self-consistent run in VASP 6.6.1 (our patched build) on the structure above, with a Gaussian smearing of 0.08 eV and no spin–orbit coupling. Our own script unfolds its orbitals by projecting them on the host's Bloch states. A doped cell's band edge is where most of the weight of the host's edge state has gone, so the dopant's own states may lie in the gap beyond it. Where the dopant splits degenerate states, an edge or valley is the mean of those that fold onto one k-point of the cell. Changes are from the same cell with no dopant, and an edge's own shift is against the mean potential at the cores of the host's atoms beyond the dopant's neighbours. A share on an atom is that of the weight within all the atoms' spheres. Carriers count as free where over half of their orbital (or 35%, if that gives a whole number of them) lies on the host's few states nearest the edge, or nearly all on its nearest dozen, and the edge itself holds some. Two filled orbitals that share one such state evenly count as one. The plane waves reach 430 eV, with the PAW files As_GW, Ga_d_GW and Si_GW. The undoped host's Fermi surface for that many carriers comes from fine k-meshes of its primitive cell, in the same method, at 0 K, and gives the rigid bands' values. The unfolded band's shift and slope at 4 pairs of k-points then give the values with the dopant, and those with the same carriers in a uniform background in its place. Those points lie away from the array's Bragg planes, on HSE06's surface for the nearest of 0.5, 1, 2 or 3 carriers in the cell. An ordered array also slows an orbital just by mixing in the host's states that it folds nearby, as a random alloy wouldn't. So the slope is divided by that which the same mixture of up to 14 of the nearest would have in the rigid bands. The Fermi level and the edges keep the array's repulsion between those states, except among nearly level ones, whose mean is taken. The optical mass is ne²/ε₀ωp², with ωp unscreened, so a measured plasma edge lies lower by about √ε∞. It has no enhancement by phonons. None of these functionals has the carriers' dynamical screening, which narrows a real doped crystal's gap, and only the hybrid has part of their exchange. The absorption edge is the lowest vertical transition that the carriers don't block, whether or not it's allowed, with no excitons or band tails. The band that holds no carriers is taken to shift as its edge does. The array folds host states near the conduction edge onto each other, and the dopant's self-consistent potential mixes them. The scattering potential is the root-mean-square matrix element between those that first become nearly level, about 0.42 eV from the edge and 0.96 Å⁻¹ apart, times the cell's volume. Where a second band is nearly level at the same wavevector, the mean includes the element with it too, which may be zero by symmetry. In the Born approximation the rate of scattering between them goes as its square. It isn't a mobility, and says nothing of scattering between other states. It's left out where the dopant mixes them strongly with further levels.", "known_error": "The masses missed our check against measured plasma energies: for 10 pairs of host and dopant, HSE06's median error was 32%, and the meta-GGAs' 19 to 34%. In HSE06, Mo in In₂O₃ got no mass, and counts as a miss. P in Ge was within 1%, Sn in In₂O₃ about 10% too light, C in GaAs 45% too heavy, and Nb in SrTiO₃ 65% too light. Two labs' masses for Al in ZnO themselves differ by a factor of 1.8. The rise of the absorption edge, or of the Fermi level over the valence edge, missed our check: for 10 donors in oxides and GaN, HSE06's was always above the measured one, by a median of 0.24 eV, or 82%, and the meta-GGAs' by 0.23 to 0.29 eV. It had the right order in 39 of the 41 pairs of one lab's samples that differ by over 0.05 eV. The gap's narrowing by carriers missed our check: for Si in β-Ga₂O₃ and Zn in GaAs, HSE06 gave only about 12% of that inferred from measurements, and the meta-GGAs about 5%. In our tests on F in ZnO and Al in Si, a cutoff of 620 eV with finer grids moved the meta-GGAs' change of gap, Fermi level and mass by at most 1%. For Al in 54 atoms of Si, a finer k-mesh moved HSE06's by 3%, 1% and under 1%. The array's shape matters. For 147 dopants in two shapes of cell, scaled to one concentration, r²SCAN's change of gap differed by a median of 0.012 eV (28% of it), and for one in ten by over 0.04 eV, or more than its own size. Between two shapes of cell, for 120 donors and acceptors in r²SCAN, the dopant's effect on the Fermi level differed by a median of 0.006 eV (2% of its depth), and for one in ten by over 0.04 eV (9%). Its effect on the mass differed by under 4% of the mass for nine in ten. ", "HSE06, a screened hybrid": {"k_mesh": "2×2×2, shifted off Γ", "spin": "It was run without spin.", "outcome": "Each dopant gives 1 free electron to the host's conduction band, or 6.9×10²⁰ cm⁻³.", "undoped_gap_eV": 1.304, "gap_change_eV": -0.077, "conduction_edge": {"shift_eV": -0.136, "weight_kept_percent": 88, "on_the_dopant_percent": 4.4, "split_between": [{"shift_eV": -0.136, "weight_percent": 87}, {"shift_eV": 0.235, "weight_percent": 11}]}, "valence_edge": {"shift_eV": -0.059, "weight_kept_percent": 99, "on_the_dopant_percent": 0.4}, "next_valleys": [{"band": "conduction", "at": "L", "from_the_edge_when_undoped_eV": 0.411, "change_eV": 0.019}], "free_electrons": {"with_the_dopant": {"fermi_level_above_the_conduction_edge_eV": 0.715, "fermi_level_above_the_valence_edge_eV": 1.942, "absorption_edge's_rise_eV": 0.676, "optical_mass_in_electron_masses": 0.196, "unscreened_plasma_energy_eV": 2.2}, "undoped_in_a_uniform_background": {"gap_change_eV": -0.016, "fermi_level_above_the_conduction_edge_eV": 0.732, "absorption_edge's_rise_eV": 0.754, "optical_mass_in_electron_masses": 0.193, "unscreened_plasma_energy_eV": 2.21}, "undoped_with_rigid_bands": {"fermi_level_above_the_conduction_edge_eV": 0.74, "absorption_edge's_rise_eV": 0.777, "optical_mass_in_electron_masses": 0.195, "unscreened_plasma_energy_eV": 2.2, "states_at_the_fermi_level_per_eV_cm3": 4.4e+21}}, "band_at_the_fermi_surface": {"slope_over_the_undoped_band's": 1.0, "at_each_pair_of_k_points": [1.0, 1.0, 0.99, 0.99], "with_only_the_seven_nearest_put_down_to_the_array": 0.97, "with_the_array's_own_slowing": 0.92, "weight_kept_percent": 81, "on_the_dopant_percent": 7.0, "mostly_in_its_shell": "s", "on_the_replaced_atom_when_undoped_percent": 1.9}, "scattering_potential_for_electrons_eV_ang3": 82.0}, "r²SCAN, a meta-GGA": {"k_mesh": "6×6×6, shifted off Γ", "spin": "It was run without spin.", "outcome": "Each dopant gives 1 free electron to the host's conduction band, or 6.9×10²⁰ cm⁻³.", "gap_change_eV": -0.049, "conduction_edge": {"shift_eV": -0.108, "weight_kept_percent": 91, "on_the_dopant_percent": 3.8, "split_between": [{"shift_eV": -0.108, "weight_percent": 91}, {"shift_eV": 0.265, "weight_percent": 8}]}, "valence_edge": {"shift_eV": -0.059, "weight_kept_percent": 99, "on_the_dopant_percent": 0.4}, "next_valleys": [{"band": "conduction", "at": "L", "from_the_edge_when_undoped_eV": 0.409, "change_eV": 0.012}], "free_electrons": {"with_the_dopant": {"fermi_level_above_the_conduction_edge_eV": 0.722, "fermi_level_above_the_valence_edge_eV": 1.6, "absorption_edge's_rise_eV": 0.71, "optical_mass_in_electron_masses": 0.199, "unscreened_plasma_energy_eV": 2.18}, "undoped_in_a_uniform_background": {"gap_change_eV": -0.004, "fermi_level_above_the_conduction_edge_eV": 0.744, "absorption_edge's_rise_eV": 0.776, "optical_mass_in_electron_masses": 0.197, "unscreened_plasma_energy_eV": 2.19}, "undoped_with_rigid_bands": {"fermi_level_above_the_conduction_edge_eV": 0.747, "absorption_edge's_rise_eV": 0.783, "optical_mass_in_electron_masses": 0.197, "unscreened_plasma_energy_eV": 2.19, "states_at_the_fermi_level_per_eV_cm3": 3.3e+21}, "rigid_bands'_change_with_spin_orbit_coupling": {"fermi_level's_depth_eV": -0.001, "optical_mass_percent": 0}}, "band_at_the_fermi_surface": {"slope_over_the_undoped_band's": 0.99, "at_each_pair_of_k_points": [0.99, 0.99, 0.99, 0.99], "with_only_the_seven_nearest_put_down_to_the_array": 0.97, "with_the_array's_own_slowing": 0.93, "weight_kept_percent": 84, "on_the_dopant_percent": 6.2, "mostly_in_its_shell": "s", "on_the_replaced_atom_when_undoped_percent": 1.9}, "scattering_potential_for_electrons_eV_ang3": 70.0}, "TASK, a meta-GGA made for band gaps": {"k_mesh": "6×6×6, shifted off Γ", "spin": "It was run without spin.", "outcome": "Each dopant gives 1 free electron to the host's conduction band, or 6.9×10²⁰ cm⁻³.", "gap_change_eV": -0.066, "conduction_edge": {"shift_eV": -0.123, "weight_kept_percent": 88, "on_the_dopant_percent": 4.3, "split_between": [{"shift_eV": -0.123, "weight_percent": 88}, {"shift_eV": 0.198, "weight_percent": 11}]}, "valence_edge": {"shift_eV": -0.057, "weight_kept_percent": 99, "on_the_dopant_percent": 0.3}, "next_valleys": [{"band": "conduction", "at": "L", "from_the_edge_when_undoped_eV": 0.337, "change_eV": 0.014}], "free_electrons": {"with_the_dopant": {"fermi_level_above_the_conduction_edge_eV": 0.631, "fermi_level_above_the_valence_edge_eV": 2.114, "absorption_edge's_rise_eV": 0.606, "optical_mass_in_electron_masses": 0.21, "unscreened_plasma_energy_eV": 2.12}, "undoped_in_a_uniform_background": {"gap_change_eV": -0.015, "fermi_level_above_the_conduction_edge_eV": 0.654, "absorption_edge's_rise_eV": 0.681, "optical_mass_in_electron_masses": 0.207, "unscreened_plasma_energy_eV": 2.14}, "undoped_with_rigid_bands": {"fermi_level_above_the_conduction_edge_eV": 0.656, "absorption_edge's_rise_eV": 0.699, "optical_mass_in_electron_masses": 0.208, "unscreened_plasma_energy_eV": 2.13, "states_at_the_fermi_level_per_eV_cm3": 3.4e+21}}, "band_at_the_fermi_surface": {"slope_over_the_undoped_band's": 0.99, "at_each_pair_of_k_points": [1.0, 0.99, 0.99, 0.99], "with_only_the_seven_nearest_put_down_to_the_array": 0.97, "with_the_array's_own_slowing": 0.93, "weight_kept_percent": 83, "on_the_dopant_percent": 6.3, "mostly_in_its_shell": "s", "on_the_replaced_atom_when_undoped_percent": 1.9}, "scattering_potential_for_electrons_eV_ang3": 72.0}, "LAK, a meta-GGA made for gaps and bonding": {"k_mesh": "6×6×6, shifted off Γ", "spin": "It was run without spin.", "outcome": "Each dopant gives 1 free electron to the host's conduction band, or 6.9×10²⁰ cm⁻³.", "gap_change_eV": -0.082, "conduction_edge": {"shift_eV": -0.138, "weight_kept_percent": 79, "on_the_dopant_percent": 5.4, "split_between": [{"shift_eV": -0.138, "weight_percent": 79}, {"shift_eV": 0.139, "weight_percent": 19}]}, "valence_edge": {"shift_eV": -0.056, "weight_kept_percent": 99, "on_the_dopant_percent": 0.4}, "next_valleys": [{"band": "conduction", "at": "L", "from_the_edge_when_undoped_eV": 0.269, "change_eV": 0.04}], "free_electrons": {"with_the_dopant": {"fermi_level_above_the_conduction_edge_eV": 0.583, "fermi_level_above_the_valence_edge_eV": 1.915, "absorption_edge's_rise_eV": 0.535, "optical_mass_in_electron_masses": 0.213, "unscreened_plasma_energy_eV": 2.11}, "undoped_in_a_uniform_background": {"gap_change_eV": -0.007, "fermi_level_above_the_conduction_edge_eV": 0.592, "absorption_edge's_rise_eV": 0.618, "optical_mass_in_electron_masses": 0.21, "unscreened_plasma_energy_eV": 2.12}, "undoped_with_rigid_bands": {"fermi_level_above_the_conduction_edge_eV": 0.593, "absorption_edge's_rise_eV": 0.626, "optical_mass_in_electron_masses": 0.21, "unscreened_plasma_energy_eV": 2.12, "states_at_the_fermi_level_per_eV_cm3": 4.2e+21}}, "band_at_the_fermi_surface": {"slope_over_the_undoped_band's": 0.99, "at_each_pair_of_k_points": [0.99, 0.99, 0.99, 0.99], "with_only_the_seven_nearest_put_down_to_the_array": 0.96, "with_the_array's_own_slowing": 0.91, "weight_kept_percent": 80, "on_the_dopant_percent": 7.1, "mostly_in_its_shell": "s", "on_the_replaced_atom_when_undoped_percent": 1.9}, "scattering_potential_for_electrons_eV_ang3": 77.0}, "agreement": "The methods agree on the number of free carriers. At the undoped lattice the gap narrows in HSE06, r²SCAN, TASK and LAK. Against the rigid bands', the optical mass changes by no more than 8% in HSE06, r²SCAN, TASK and LAK."}, "run_times": ["PBEsol relaxation of a doped cell in VASP, 6 runs (64 atoms): 162 to 454 s each on 8 vCPUs (AMD EPYC, Intel Xeon).", "r²SCAN relaxation of a doped cell in VASP, 3 runs (64 atoms): 529 to 4,075 s each on 32 vCPUs (AMD EPYC).", "r²SCAN bands of the doped cell in VASP (64 atoms): 681 s on 32 vCPUs (AMD EPYC).", "r²SCAN stress of the doped cell in VASP (64 atoms): 1,560 s on 32 vCPUs (AMD EPYC).", "r²SCAN stress of the undoped cell in VASP (64 atoms): 769 s on 32 vCPUs (AMD EPYC).", "r²SCAN bands of the undoped cell in VASP (64 atoms): 1,124 s on 32 vCPUs (AMD EPYC).", "r²SCAN bands of the undoped cell with carriers in a uniform background in VASP (64 atoms): 904 s on 32 vCPUs (AMD EPYC).", "TASK bands of the doped cell in VASP (64 atoms): 2,260 s on 32 vCPUs (AMD EPYC).", "TASK bands of the undoped cell in VASP (64 atoms): 997 s on 32 vCPUs (AMD EPYC).", "TASK bands of the undoped cell with carriers in a uniform background in VASP (64 atoms): 976 s on 32 vCPUs (AMD EPYC).", "LAK bands of the doped cell in VASP (64 atoms): 897 s on 32 vCPUs (AMD EPYC).", "LAK bands of the undoped cell in VASP (64 atoms): 998 s on 32 vCPUs (AMD EPYC).", "LAK bands of the undoped cell with carriers in a uniform background in VASP (64 atoms): 907 s on 32 vCPUs (AMD EPYC).", "HSE06 bands of the doped cell in VASP (64 atoms): 5,801 s on 32 vCPUs (AMD EPYC).", "HSE06 bands of the undoped cell in VASP (64 atoms): 5,250 s on 32 vCPUs (Intel Xeon).", "HSE06 bands of the undoped cell with carriers in a uniform background in VASP (64 atoms): 5,019 s on 32 vCPUs (AMD EPYC)."]}